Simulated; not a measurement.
{"formula": "KTl2F7", "space_group": "Cmmm", "property": "band gap under pressure", "method": {"name": "r²SCAN, from cells of slightly less and more volume with the shape and atoms relaxed, at 0 K", "program": "dft", "known_error": "In our tests of r²SCAN on nine mostly stiff crystals without moments, the gap's dE/d ln V was on average 1.0 eV from the measured one and its dE/dP 7 meV per GPa, though a soft crystal's error per GPa can be many times that."}, "notes": ["The slopes leave out spin–orbit coupling, which can change them.", "The remaining notes are on the crystal's structure and ground state.", "The gap of a halide in r²SCAN is typically 25 to 35% too narrow, by our tests."], "caution": "Some of these results are doubtful; see the notes after them.", "structure": {"cell": {"a": 6.886, "b": 11.103, "c": 4.312}, "sites": [["K", "2a", 0, 0, 0], ["Tl", "4j", 0, 0.3044, 0.5], ["F", "2c", 0.5, 0, 0.5], ["F", "4i", 0, 0.2791, 0], ["F", "8q", 0.1893, 0.1393, 0.5]], "relaxed_in": "r²SCAN", "starting_structure": "a calculated one from the Alexandria database"}, "values": {"gap_slope_with_pressure_meV_per_GPa": 60.6, "gap_slope_with_log_volume_eV": -3.52, "least_direct_gap_slope_with_log_volume_eV": -4.11, "hydrostatic_bulk_modulus_GPa": 58.1}, "ground_state": {"method": "r²SCAN", "program": "dft", "energy_above_hull_meV_per_atom": 26, "band_gap_eV": 2.74, "band_gap_with_spin_orbit_eV": 2.72, "magnetic_order": "none"}, "notes_on_the_results": {"notes": ["With 2% less and more volume (steps of 0.02 in ln V), and the shape and atoms relaxed, the pressure changes by +1.22 and −1.11 GPa, which is a bulk modulus of 58.1 GPa. Each 1% of volume changes a by 0.21%, b by 0.49% and c by 0.29%.", "The r²SCAN gap changes by +69 meV when squeezed and by −72 meV when stretched, so dE/d ln V is −3.52 eV and dE/dP is 60.6 meV per GPa.", "The least direct gap changes by +81 meV when squeezed and by −84 meV when stretched, so its dE/d ln V is −4.11 eV and its dE/dP is 70.7 meV per GPa.", "Its elastic constants didn't settle whether the structure is mechanically stable, and these results are for it with its symmetry kept.", "The remaining notes are on the crystal's structure and ground state.", "The crystal lies 26 meV per atom above another structure of this formula, one built by analogy with a form of KTb₂F₇, in space group C2/m."]}, "run_times": {"this_property": ["r²SCAN relaxation in a fixed cell, 6 runs (10 atoms, 252 k-points): from 6 s (2 steps) to 19 s (1 step) on 16 vCPUs (Intel Xeon), summing to 67 s.", "r²SCAN single point with band energies, 3 runs (10 atoms, bands at 48 k-points): from 5 s (72 k-points) to 10 s (60 k-points) on 4 vCPUs, summing to 20 s.", "Together these used 19 vCPU-minutes."]}}